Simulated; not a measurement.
{"formula": "Ca5Ga", "space_group": "P4/mmm", "property": "relaxed structure and formation energy", "method": {"name": "r²SCAN", "program": "dft", "known_error": "On alloys and other crystals with few anions or none in our tests, it missed measured formation enthalpies by 0.05 eV per atom and volumes by 1.5% on average. Its competing phases and elements may have used any of our builds. Put on one zero, their energies agreed within 0.13 meV per atom in nine of ten, but about one magnetic run in fifty ended in another state."}, "notes": ["A learned potential took the relaxation's first steps, and DFT finished it. No distortion of lower symmetry was looked for, except any that an order of spins or orbitals brings, so the crystal may be unstable against one.", "The hull is built from a list of measured and predicted phases of these elements, in the same method. Most of those were relaxed by a learned potential and then loosely by DFT, which in a few left the potential's cell as it was.", "The states at the Fermi level are averaged over about 0.1 eV.", "A label such as Ca1 counts that element's sites, in the structure's order.", "The formation energy is relative to fcc Ca and α-Ga.", "Our list of phases has no other structure of this formula, so none was compared."], "values": {"formation_energy_eV_per_atom": -0.165, "energy_above_hull_meV_per_atom": 50, "cohesive_energy_eV_per_atom": 2.37, "band_gap_eV": 0.0, "states_at_fermi_level_per_eV_per_atom": 0.84, "unenhanced_sommerfeld_coefficient_mJ_per_K2_per_mol_of_atoms": 1.97, "density_g_per_cm3": 2.05, "volume_Å3_per_atom": 36.38, "magnetic_order": "none", "dimensions_of_bonding": 3, "is_polar": false, "nearest_neighbours_Å": {"Ca–Ga": 3.19, "Ca–Ca": 3.49}, "neighbours": {"Ca1": "12 Ca (4 at 3.77 and 8 at 3.96 Å) [cuboctahedron]", "Ca2": "4 Ga at 3.19 Å and 9 Ca (1 at 3.49, 4 at 3.77 and 4 at 4.01 Å)", "Ca3": "12 Ca (4 at 3.77, 4 at 3.96 and 4 at 4.01 Å) [cuboctahedron]", "Ga": "8 Ca at 3.19 Å [cube]"}, "shortest_distances_of_other_pairs_Å": {"Ga–Ga": 3.77}, "lowest_mixture_of_other_formulas": [{"formula": "Ca28Ga11", "space_group": "Imm2", "share_of_atoms": 0.591, "formation_energy_eV_per_atom": -0.362, "structure_is_from": "the Materials Project"}, {"formula": "Ca", "share_of_atoms": 0.409}], "energy_above_that_mixture_meV_per_atom": 50}, "structure": {"cell": {"a": 3.771, "c": 15.348}, "sites": [["Ca", "1a", 0, 0, 0], ["Ca", "2g", 0, 0, 0.3863], ["Ca", "2h", 0.5, 0.5, 0.191], ["Ga", "1d", 0.5, 0.5, 0.5]], "relaxed_in": "r²SCAN", "before_relaxation": {"source": "a calculated one from the Alexandria database", "space_group": "P4/mmm", "cell": {"a": 3.775, "c": 15.161}, "sites": [["Ca", "1a", 0, 0, 0], ["Ca", "2g", 0, 0, 0.3833], ["Ca", "2h", 0.5, 0.5, 0.1898], ["Ga", "1d", 0.5, 0.5, 0.5]]}}, "notes_on_the_results": {"notes": ["The relaxed crystal is itself among the listed phases, one from Alexandria.", "No lower state came from starting with parallel or opposed spins. The relaxation ended with a net 0.05 μB in its cell of 6 atoms, which counts as only a trace, so the final run had no spin."]}, "run_times": {"relaxation_and_ground_state": ["The learned potential PET-MAD, first guess at the structure, which DFT may not use (6 atoms): 17 s on 4 vCPUs (AMD EPYC).", "r²SCAN single point, 9 runs: from 7 s (6 atoms, 200 k-points, light settings) to 32 s (12 atoms, 100 k-points, spin-polarised, light settings) on 4 vCPUs (AMD EPYC), summing to 1.9 min.", "r²SCAN single point, 2 runs (12 atoms, spin-polarised, light settings): 12 s (100 k-points) and 15 s (128 k-points) on 16 vCPUs (AMD EPYC).", "r²SCAN relaxation, 3 runs (6 atoms): from 9 s (392 k-points, 4 steps) to 20 s (196 k-points, spin-polarised, 5 steps) on 16 vCPUs (AMD EPYC), summing to 46 s.", "r²SCAN single point with band energies (6 atoms, 256 k-points, bands at 111 k-points): 15 s on 4 vCPUs (AMD EPYC).", "Together these used 29 vCPU-minutes."]}}